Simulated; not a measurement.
{"formula": "KNaTl2I4", "space_group": "P2/m", "property": "effective masses", "method": {"name": "r²SCAN+rVV10 without spin–orbit coupling or phonons, as the bare bands' conductivity masses, averaged over each edge's carriers at 300 K", "program": "The DFT code and BoltzTraP2 26.3.1", "known_error": "Without spin–orbit coupling, masses in compounds of Tl, Pb, Bi, Po or At can be far off, and in our tests on two lead chalcogenides were about four times the measured ones or more."}, "notes": ["A carrier's mass is the harmonic mean over directions.", "The distance to the next band is the least at one k-point, among the states within 0.1 eV of the edge.", "Spin–orbit coupling on its heavy atoms can change the masses markedly.", "Coordinates of k are in the reciprocal axes of the conventional cell.", "The remaining notes are on the crystal's structure and ground state.", "Without spin–orbit coupling, the gap in r²SCAN+rVV10 of a halide of Tl or Pb is typically about 10% too narrow.", "With spin–orbit coupling a gap in r²SCAN+rVV10 is usually too narrow, so it needn't be nearer the real one than the gap without."], "caution": "Some of these results are doubtful; see the notes after them.", "values": {"electron_mass_mₑ": 0.56, "electron_masses_by_direction_mₑ": {"at 3° from [101]": 0.34, "along [10−1]": 0.8, "along b": 0.86}, "electron_density_of_states_mass_mₑ": 0.66, "effective_density_of_conduction_states_at_300_K_per_cm3": 1.4e+19, "conduction_bottom_at": "zone-boundary point k = (0.5, 0.5, −0.5)", "distance_to_the_next_conduction_band_eV": 0.26, "hole_mass_mₑ": 0.86, "hole_masses_by_direction_mₑ": {"at 3° from the normal to the ab plane": 0.52, "at 3° from a": 1.2, "along b": 1.3}, "hole_density_of_states_mass_mₑ": 0.89, "effective_density_of_valence_states_at_300_K_per_cm3": 2.1e+19, "valence_top_at": "zone-boundary point k = (0, 0, 0.5)", "distance_to_the_next_valence_band_eV": 0.42}, "structure": {"cell": {"a": 8.343, "b": 4.799, "c": 8.482, "beta": 108.97}, "sites": [["K", "1a", 0, 0, 0], ["Na", "1e", 0.5, 0.5, 0], ["Tl", "1f", 0, 0.5, 0.5], ["Tl", "1g", 0.5, 0, 0.5], ["I", "2m", 0.2665, 0, 0.7678], ["I", "2n", 0.2579, 0.5, 0.239]], "relaxed_in": "r²SCAN+rVV10", "starting_structure": "a calculated one from the Alexandria database"}, "ground_state": {"method": "r²SCAN+rVV10", "program": "dft", "energy_above_hull_meV_per_atom": 26, "magnetic_order": "none"}, "notes_on_the_results": {"notes": ["HSE06 puts the conduction bottom at zone-boundary point k = (0, 0, 0.5), so the electrons' masses may differ from these."]}, "run_times": {"this_property": ["r²SCAN+rVV10 single point with band energies, 6 runs (8 atoms, 32 k-points): from 6 s (bands at 189 k-points) to 18 s (bands at 320 k-points) on 16 vCPUs (Intel Xeon), summing to 72 s.", "BoltzTraP2, band interpolation and Boltzmann transport (8 atoms, 4 bands, 737 irreducible k-points): 18 s on 4 vCPUs (AMD EPYC).", "Together these used 20 vCPU-minutes."]}}